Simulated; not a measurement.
{"formula": "BPO4", "space_group": "P3_121", "property": "quasiparticle band gap", "method": {"name": "G₀W₀ from r²SCAN, without phonons or spin–orbit coupling", "program": "dft", "known_error": "In our tests on 11 crystals to which it gave over 7 eV, G₀W₀ from r²SCAN missed the measured band gap by 0.45 eV on average and by up to 0.9, and was too wide in all five oxides and too narrow in three of four fluorides."}, "notes": ["Excitons absorb light below this gap: by some tens of meV in a covalent semiconductor, by up to several tenths of an eV in an oxide, and by 1 to 4 eV where molecular ions or separate groups, such as NO₂⁻ or VO₄³⁻, hold them.", "The DFT code gives the quasiparticle levels, and our own scripts extrapolate them in plane waves and k-points and interpolate them onto a denser mesh of k-points.", "The remaining notes are on the crystal's structure and ground state.", "A real form can lie above another if it is made at high pressure or temperature. DFT can also misrank two forms, as r²SCAN puts rutile above anatase, and hcp Co above bcc."], "caution": "The crystal's structure or ground state is in some doubt; see the notes after the results.", "structure": {"cell": {"a": 4.477, "c": 9.943}, "sites": [["B", "3a", 0.4661, 0, "1/3"], ["P", "3b", 0.4654, 0, "5/6"], ["O", "6c", 0.1232, 0.7183, 0.7764], ["O", "6c", 0.1358, 0.7293, 0.2812]], "relaxed_in": "r²SCAN", "starting_structure": "a measured one from the Crystallography Open Database"}, "values": {"band_gap_eV": 11.04, "gap_type": "indirect", "valence_top_at": "K", "conduction_bottom_at": "Γ", "least_direct_gap_eV": 11.19, "least_direct_gap_at": "Γ", "numerical_error_eV": 0.09, "quasiparticle_weight_at_valence_top": 0.83, "quasiparticle_weight_at_conduction_bottom": 0.87, "gap_between_the_same_states_in_r²SCAN_eV": 8.07, "gap_between_the_same_states_with_bare_exchange_eV": 18.6}, "ground_state": {"method": "r²SCAN", "program": "dft", "energy_above_hull_meV_per_atom": 27, "band_gap_eV": 8.07, "magnetic_order": "none"}, "notes_on_the_results": {"notes": ["On 36 k-points, with the screening and the empty bands cut off at 100 eV, G₀W₀'s gap is an unconverged 10.47 eV. Extrapolating the mesh, from 24 and 36 points, changes that by −0.01 eV. Extrapolating the basis, by runs with harder PAW files and cutoffs of up to 260 eV on a coarser mesh, and by a remainder that is fitted to higher cutoffs in small cells, changes it by +0.57 eV. The numerical error is about ±0.09 eV, mostly from the basis.", "The remaining notes are on the crystal's structure and ground state.", "The crystal lies 27 meV per atom above another structure of this formula, a measured one (COD 1010299) in space group I-4."]}, "run_times": {"this_property": ["G₀W₀@r²SCAN quasiparticle energies with their ground state, 6 runs (18 atoms): from 12 s (3 k-points, 440 bands, 100 eV screening cutoff) to 84 s (3 k-points, 1,691 bands, 260 eV screening cutoff) on 4 vCPUs (AMD EPYC), summing to 3.5 min.", "r²SCAN single point with band energies (18 atoms, 75 k-points, bands at 6 k-points): 7 s on 4 vCPUs (AMD EPYC).", "Together these used 14 vCPU-minutes."]}}